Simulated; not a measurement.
{"material": "Fm-3m NiSi₂(111) on P6₃/mmc Zr₃Al₃C₅(0001)", "family": "joints between two conductors", "design": {"substrate": "Zr3Al3C5", "film": "NiSi2", "fit": 1}, "method": "One abrupt interface between two stoichiometric slabs in vacuum, at 0 K, with the film strained to the substrate. Indices are on the axes of each space group's standard setting. Each crystal was relaxed beforehand in r²SCAN+rVV10 in VASP. The learned potential PET-MAD ranked its faces and endings, and with D3 chose the arrangement, and but for magnetic metals and some other magnets set the film's thinning and inner displacements and each slab's far face, which DFT holds as they are. r²SCAN+rVV10 in our DFT code (PAW, 480 eV, dipole correction) relaxed up to 6 Å on each side of the interface, and the same atoms of each slab alone, for up to three pairs of endings. The values are those of the pair with the highest work of separation less the cost of its two cuts, which is the potential's less what the bare slabs gain in DFT.", "check_against_measurements": {"summary": "The works were compared with published values for 30 pairs. The 6 pairs of solid elements, whose values rest on estimated surface energies, were 0.27 J/m² off (root mean square), but the 24 of a metal on a carbide, nitride or boride, mostly measured as liquid drops and then raised by 28% (the median by which the solid metals' calculated surface energies exceed their liquids' measured surface tensions), were 1.3 J/m² too high on average, and their differences hardly beat predicting none (1.15 against 1.26 J/m²). The work functions of 41 faces, nearly all of elements, were 0.31 eV off, and 0.11 eV too low on average. Works between other compounds, and the distance, are unchecked. About a fifth of the library was added after this comparison: most of its magnets, ordered alloys and semimetals, every crystal of over 24 atoms, and those with Pr, Nd or a noble gas.", "properties": {"work of separation": {"bar": "missed, with an error in a change of 1.18 J/m², against a bar of 0.45 and 1.44 for predicting no change", "least_change_taken_as_resolved": "1.45 J/m²"}, "contact potential": {"bar": "missed, with an error in a change of 0.41 eV, against a bar of 0.30 and 0.82 for predicting no change", "least_change_taken_as_resolved": "0.45 eV"}}}, "warnings": ["Nothing tests whether the two crystals would react, or whether this interface could be grown. Other faces, endings or oxygen contents can give very different values."], "caution": "Some of these results are doubtful; see the notes after them.", "substrate": {"formula": "Zr3Al3C5", "space_group": "P6_3/mmc", "lattice_lengths_A": [3.344, 3.344, 27.586], "face": "(0001)", "cells_in_the_ending": 1, "outer_planes_before_relaxing": "Al, C at 0.7 Å, Zr at 2.3 Å", "bare_work_function_eV": 2.8}, "film": {"formula": "NiSi2", "space_group": "Fm-3m", "lattice_lengths_A": [5.375, 5.375, 5.375], "face": "(111)", "cells_in_the_ending": 1, "outer_planes_before_relaxing": "Si, Ni at 0.8 Å, Si at 1.6 Å", "note": "The lattice lengths are the unstrained crystal's, and the bare levels the strained film's.", "bare_work_function_eV": 4.75}, "fit": "3 cells of NiSi₂(111) on 4 of Zr₃Al₃C₅(0001), with [11-2] along [11-20], in 38.7 Å² and 80 atoms; the film is strained by +1.6% and +1.6% in the plane and −0.9% along its normal", "values": {"work_of_separation_J_per_m2": 2.46, "shortest_distance_across_A": 2.49, "contact_potential_eV": 1.94}, "standard_errors": {}, "definitions": {"work_of_separation_J_per_m2": "The energy to part the interface into two relaxed slabs, with the film still strained.", "shortest_distance_across_A": "The shortest distance between an atom of the substrate and one of the film.", "contact_potential_eV": "The film's work function less the substrate's, on the bare faces that join."}, "search": ["the learned potential PET-MAD, with D3's dispersion, relaxed 32 placings of 2 pairs of endings, and has a work of separation of 2.49 J/m² for this one", "Zr₃Al₃C₅ ends, before relaxing and in one cell of its face, in Al, C at 0.7 Å, Zr at 2.3 Å", "NiSi₂ ends, before relaxing and in one cell of its face, in Si, Ni at 0.8 Å, Si at 1.6 Å"], "other_endings": ["in the same DFT with Zr₃Al₃C₅ ending in AlC, Al at 2.0 Å, C at 2.7 Å, which ranks 1.05 J/m² behind: contact potential +0.29 eV and work of separation 1.43 J/m² (its joined cell's furthest atom, of Ni, moved 0.51 Å)"], "bonding": "shortest distance across 2.49 Å (Si–Al, the film's atom first); contacts within 1.17 times their covalent radii and 0.7 Å of both atoms' shortest: Si–Al 7.7 per nm² at 2.49–2.50 Å, Ni–Al 2.6 per nm² at 2.70 Å", "structure": {"cell_A": [[6.689, 0.0, 0.0], [-3.344, 5.792, 0.0], [0.0, 0.0, 38.4]], "symbols": "Al C Al C Zr C Zr C Zr C Al Al C Al C Zr C Zr C Zr C Al Al C Al C Zr C Zr C Zr C Al Al C Al C Zr C Zr C Zr C Al Si Ni Si Si Ni Si Si Ni Si Si Ni Si Si Ni Si Si Ni Si Si Ni Si Si Ni Si Si Ni Si Si Ni Si Si Ni Si Si Ni Si", "substrate_atoms": 44, "positions_from_the_learned_potential_A": [[3.34, 5.79, 6.74], [1.67, 0.96, 6.94], [1.67, 0.97, 8.91], [0.0, 0.0, 9.79], [-0.0, 1.93, 11.21], [1.67, 0.97, 12.47], [6.69, 0.0, 13.88], [-0.0, 1.93, 15.24], [1.68, 0.96, 16.55], [-0.0, 0.0, 17.98], [0.05, 1.92, 18.8], [5.01, 2.89, 6.74], [-0.0, 3.86, 6.94], [0.0, 3.86, 8.91], [-1.67, 2.9, 9.79], [-1.67, 4.83, 11.21], [-0.0, 3.86, 12.47], [-1.67, 2.9, 13.87], [-1.67, 4.83, 15.24], [-0.0, 3.86, 16.56], [5.04, 2.86, 18.02], [-1.7, 4.79, 18.8], [-0.0, 5.79, 6.74], [5.01, 0.96, 6.94], [5.02, 0.97, 8.91], [3.35, 0.0, 9.79], [3.34, 1.93, 11.21], [5.02, 0.97, 12.47], [3.35, 0.0, 13.87], [3.34, 1.93, 15.24], [5.01, 0.97, 16.55], [3.3, 0.01, 18.02], [3.35, 1.93, 18.91], [1.67, 2.89, 6.74], [3.34, 3.86, 6.94], [3.35, 3.86, 8.91], [1.67, 2.9, 9.79], [1.67, 4.83, 11.21], [3.34, 3.86, 12.47], [1.67, 2.9, 13.87], [1.67, 4.83, 15.24], [3.34, 3.86, 16.55], [1.7, 2.94, 18.02], [1.65, 4.87, 18.8], [2.23, 0.02, 31.66], [3.35, 1.95, 30.92], [1.12, 1.95, 30.23], [3.35, 1.94, 28.63], [1.12, 1.94, 27.86], [2.24, 0.01, 27.14], [1.11, 1.94, 25.56], [2.26, 0.03, 24.82], [3.35, 1.94, 24.0], [2.25, 0.02, 22.46], [3.35, 1.94, 21.61], [1.05, 1.91, 21.06], [-1.11, 1.95, 31.66], [0.0, 3.88, 30.92], [-2.23, 3.88, 30.23], [0.01, 3.87, 28.63], [-2.22, 3.87, 27.86], [-1.11, 1.94, 27.14], [-2.22, 3.88, 25.56], [5.55, 1.95, 24.82], [0.0, 3.87, 24.13], [5.56, 1.95, 22.46], [0.01, 3.87, 21.9], [-2.22, 3.94, 21.06], [2.23, 3.88, 31.66], [0.0, 0.02, 30.92], [4.46, 0.02, 30.23], [0.01, 0.01, 28.63], [4.46, 0.01, 27.86], [2.24, 3.87, 27.14], [1.13, 5.79, 25.56], [2.24, 3.84, 24.82], [0.0, 0.01, 24.19], [2.24, 3.85, 22.46], [0.0, 0.01, 21.99], [1.17, 5.76, 21.06]], "relaxed_positions_A": [[3.34, 5.79, 6.74], [1.67, 0.96, 6.94], [1.67, 0.97, 8.91], [0.0, 0.0, 9.79], [0.0, 1.93, 11.21], [1.67, 0.97, 12.47], [6.69, 0.0, 13.87], [0.0, 1.93, 15.24], [1.68, 0.97, 16.53], [0.0, 0.0, 17.99], [0.04, 1.92, 18.79], [5.01, 2.89, 6.74], [-0.0, 3.86, 6.94], [0.0, 3.86, 8.91], [-1.67, 2.9, 9.79], [-1.67, 4.83, 11.21], [0.0, 3.86, 12.47], [-1.67, 2.9, 13.87], [-1.67, 4.83, 15.24], [-0.0, 3.86, 16.55], [5.03, 2.85, 18.03], [-1.71, 4.8, 18.79], [-0.0, 5.79, 6.74], [5.01, 0.96, 6.94], [5.02, 0.97, 8.91], [3.35, 0.0, 9.79], [3.34, 1.93, 11.21], [5.02, 0.97, 12.47], [3.35, -0.0, 13.87], [3.34, 1.93, 15.24], [5.01, 0.97, 16.53], [3.3, 0.01, 18.03], [3.35, 1.93, 18.92], [1.67, 2.89, 6.74], [3.34, 3.86, 6.94], [3.35, 3.86, 8.91], [1.67, 2.9, 9.79], [1.67, 4.83, 11.21], [3.34, 3.86, 12.47], [1.67, 2.9, 13.87], [1.67, 4.83, 15.24], [3.34, 3.86, 16.53], [1.7, 2.93, 18.03], [1.66, 4.87, 18.79], [2.23, 0.01, 31.72], [3.34, 1.94, 30.98], [1.12, 1.94, 30.29], [3.35, 1.93, 28.69], [1.12, 1.93, 27.92], [2.23, 0.0, 27.2], [1.11, 1.93, 25.61], [2.26, 0.03, 24.86], [3.35, 1.94, 24.0], [2.26, 0.03, 22.49], [3.35, 1.94, 21.62], [1.05, 1.91, 21.08], [-1.11, 1.94, 31.72], [-0.0, 3.87, 30.98], [-2.23, 3.87, 30.29], [0.0, 3.86, 28.69], [-2.23, 3.86, 27.92], [-1.11, 1.93, 27.2], [-2.22, 3.87, 25.61], [5.55, 1.94, 24.87], [0.01, 3.87, 24.14], [5.55, 1.94, 22.49], [0.01, 3.87, 21.91], [-2.21, 3.94, 21.08], [2.23, 3.87, 31.72], [-0.0, 0.01, 30.98], [4.46, 0.01, 30.29], [0.0, 0.0, 28.69], [4.46, 0.0, 27.92], [2.23, 3.86, 27.2], [1.12, 5.79, 25.61], [2.24, 3.84, 24.87], [0.01, 0.01, 24.19], [2.24, 3.84, 22.49], [0.0, 0.01, 21.99], [1.17, 5.74, 21.08]], "largest_force_eV_per_A": 0.015}, "notes_on_the_results": {"warnings": ["Zr₃Al₃C₅ has few states at its Fermi level, which its faces, strain or doping can therefore move, and it's calculated without spin–orbit coupling."]}, "run_times": ["structure search with the learned potential PET-MAD and D3 (80 atoms): 117 s on 16 vCPUs (AMD EPYC).", "r²SCAN+rVV10 relaxation of a slab in our DFT code, 5 runs (36 to 80 atoms): 29 to 206 s each on 16 vCPUs (AMD EPYC, Intel Xeon).", "r²SCAN+rVV10 single point of a slab in our DFT code, 5 runs (36 to 80 atoms): 57 to 226 s each on 16 vCPUs (AMD EPYC, Intel Xeon)."]}